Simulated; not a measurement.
{"formula": "Cu2NiF9", "space_group": "C2", "property": "dielectric response", "method": {"name": "r²SCAN+U (U = 2.4 eV on Ni) finite displacements for the vibrations and the Born charges, by forces and Berry phases, and PBEsol+U (U = 7 eV on Cu and 6.2 eV on Ni) perturbation theory for the electronic permittivity, at 0 K, in its magnetic order", "program": "dft", "known_error": "In our tests on magnetic insulators, nearly all with a U, PBEsol's electronic permittivity on its own structures was typically 17% above the measured one (17 crystals, whose mean errors ran from 5 to 40%), and in CrN, where it stood in as it does here, both permittivities were about 35% above those of one measured film."}, "notes": ["The indices and the reflectance, at normal incidence, hold well below the gap and above the vibrations, and the polarisability is by Clausius and Mossotti's relation. A single permittivity is a mean over directions, and the single index and the reflectance follow from the mean electronic permittivity. The principal indices are listed lowest first, and the birefringence is their spread.", "Tensors have x along a and y in the plane of a and b, and a Born tensor is that of the atom at its site's listed position, with a row for each direction of the field. An element's sites are numbered in the structure's order.", "The listed frequencies are harmonic, at Γ and transverse, with each degenerate set given once. Stability away from Γ wasn't calculated.", "The static permittivity is for a cell that keeps its shape, so it leaves out any part from a piezoelectric strain.", "The remaining notes are on the crystal's structure and ground state.", "The crystal's structure is within 0.1 Å of space group P321.", "r²SCAN+U can choose the wrong magnetic order, or give one to a crystal that really has none.", "With a U, an order of the d orbitals can distort a crystal far more than it really does."], "caution": "Some of these results are doubtful; see the notes after them.", "structure": {"cell": {"a": 9.141, "b": 5.261, "c": 6.495, "beta": 90.28}, "sites": [["Cu", "4c", 0.1671, 0, 0.665], ["Ni", "2a", 0, 0.4992, 0], ["F", "2b", 0, 0.9777, 0.5], ["F", "4c", 0.0801, 0.2425, 0.8347], ["F", "4c", 0.0934, 0.7423, 0.8323], ["F", "4c", 0.1633, 0.5143, 0.1708], ["F", "4c", 0.2379, 0.2637, 0.5012]], "relaxed_in": "r²SCAN+U (U = 2.4 eV on Ni)", "starting_structure": "a calculated one, made by putting other elements into a structure from the Materials Project or the Crystallography Open Database and relaxing it with the learned potential PET-OMat"}, "values": {"static_permittivity": 10.4, "electronic_permittivity": 6.52, "ionic_permittivity": 3.91, "refractive_index": 2.55, "principal_refractive_indices": [2.538, 2.547, 2.574], "birefringence": 0.036, "reflectance_below_the_gap": 0.191, "electronic_polarisability_Å3_per_formula_unit": 24.2, "static_permittivity_tensor": [[10.6, 0, 0.5], [0, 10.7, 0], [0.5, 0, 10.0]], "electronic_permittivity_tensor": [[6.58, 0, 0.08], [0, 6.49, 0], [0.08, 0, 6.49]], "born_charges_e": [{"site": "Cu", "mean": 3.57, "tensor": [[3.67, 0.08, 0.05], [-0.16, 3.56, 0.03], [0.11, 0.01, 3.49]]}, {"site": "Ni", "mean": 4.51, "tensor": [[4.51, 0, 0.25], [0, 4.32, 0], [0.16, 0, 4.69]]}, {"site": "F1", "mean": -1.07, "tensor": [[-1.89, 0, -1.08], [0, -0.36, 0], [-0.85, 0, -0.95]]}, {"site": "F2", "mean": -1.38, "tensor": [[-1.0, 0.86, 0.7], [0.74, -1.7, -1.05], [0.64, -1.16, -1.45]]}, {"site": "F3", "mean": -1.34, "tensor": [[-0.88, -0.65, 0.5], [-0.77, -1.73, 1.09], [0.63, 1.12, -1.41]]}, {"site": "F4", "mean": -1.47, "tensor": [[-2.34, 0, -1.35], [0.04, -0.57, 0.05], [-1.45, 0.01, -1.52]]}, {"site": "F5", "mean": -1.1, "tensor": [[-0.77, -0.66, 0.51], [-0.68, -1.55, 0.96], [0.42, 0.77, -0.98]]}], "infrared_active_frequencies_cm-1": [40, 49, 50, 55, 59, 63, 171, 176, 184, 232, 232, 236, 239, 240, 241, 243, 246, 250, 291, 300, 309, 310, 325, 335, 353, 487, 516, 523, 557, 563, 564, 617, 634], "permittivity_that_each_adds": [0.19, 0.01, 0.03, 0.0, 0.03, 0.0, 0.02, 0.0, 0.0, 0.44, 0.33, 0.07, 0.04, 0.18, 0.19, 0.15, 0.17, 0.02, 0.0, 0.01, 0.01, 0.0, 0.0, 0.01, 0.04, 0.02, 0.03, 0.04, 0.66, 0.56, 0.61, 0.01, 0.0], "other_optical_frequencies_cm-1": [], "highest_polar_longitudinal_frequency_cm-1": 646}, "ground_state": {"method": "r²SCAN+U", "program": "dft", "energy_above_hull_meV_per_atom": 58, "magnetic_order": "antiferromagnetic"}, "notes_on_the_results": {"notes": ["Perturbation theory here doesn't take r²SCAN with spin, so the electronic permittivity is PBEsol+U's, on the same structure. HSE06 gave no electronic permittivity. In HSE06 the crystal doesn't keep its magnetic order. So PBEsol stood in for HSE06, with a U of 7 eV on Cu and 6.2 eV on Ni. In our tests PBEsol+U's value was 8 to 34% above HSE06's in seven magnets, and 81% in one with a narrow gap, so it doesn't compare well with another crystal's in HSE06.", "Of the 3.91 that the ions add to the mean permittivity, 0.66 comes from the vibration at 557 cm⁻¹ (kinetic energy 84% F and 11% Cu), 0.61 from that at 564 cm⁻¹ (83% F and 11% Cu) and 0.56 from that at 563 cm⁻¹ (84% F and 14% Cu). The lowest vibration that adds 0.1 or more is at 40 cm⁻¹ (100% F), and adds 0.19. The polar vibrations' mean frequency, weighted by what each adds and taken over inverse squares, is 145 cm⁻¹.", "The lowest optical vibration's kinetic energy is 100% F, and the highest one's 93% F.", "With so narrow a gap the electronic permittivity can be far off.", "For comparison, the crystal was relaxed again and calculated wholly in PBEsol, with a U of 7 eV on Cu and 6.2 eV on Ni. Its volume there is 5.5% smaller. Its gap on the k-mesh is then 1.17 eV. That gives a mean electronic permittivity of 6.43 and a static one of 11.2, with the lowest vibration at 65 cm⁻¹. That relaxation, and any run in PBEsol with phonons or Berry phases, count in this record's times, but not in its values.", "The remaining notes are on the crystal's structure and ground state.", "The crystal's relaxation began in space group P321 with 12 atoms in the primitive cell, and didn't keep that symmetry.", "The crystal has moments on Cu, which has no U, and in our tests on such compounds the gap in r²SCAN+U was typically a third of HSE06's."]}, "run_times": {"this_property": ["r²SCAN+U finite-difference Γ-point phonons with their ground state (24 atoms, 50 k-points, spin-polarised): 3.8 h on 16 vCPUs (Intel Xeon).", "r²SCAN+U single point with Berry-phase polarisation, 37 runs (24 atoms, 108 k-points, spin-polarised): 13 s to 2.9 min each on 16 vCPUs, summing to 57 min.", "HSE06 single point (24 atoms, 16 k-points, spin-polarised): 24 min on 16 vCPUs (Intel Xeon).", "PBEsol+U single point, 6 runs (24 atoms, spin-polarised): from 13 s (24 k-points, light settings) to 27 s (30 k-points) on 4 vCPUs, summing to 2.1 min.", "PBEsol+U single point (24 atoms, 120 k-points, spin-polarised): 22 s on 16 vCPUs (Intel Xeon).", "PBEsol+U search for the lowest filling of the orbitals, 3 runs (24 atoms, 9 k-points, spin-polarised, light settings): 14 to 81 s each on 4 vCPUs, summing to 1.9 min.", "PBEsol+U single point with band energies, 4 runs (24 atoms, 120 k-points, spin-polarised): from 23 s (bands at 10 k-points) to 49 s (bands at 77 k-points) on 16 vCPUs, summing to 2.3 min.", "PBEsol+U DFPT permittivity and Born charges with their ground state (24 atoms, 72 k-points, 256-point k-mesh for the field's response in a reduced basis, spin-polarised): 9.4 min on 32 vCPUs (Intel Xeon).", "PBEsol+U relaxation, 2 runs (24 atoms, spin-polarised): 27 s (120 k-points, 2 steps) and 51 s (72 k-points, 12 steps) on 16 vCPUs (AMD EPYC).", "PBEsol+U DFPT Γ-point phonons, permittivity and Born charges with their ground state (24 atoms, 72 k-points, 96-point k-mesh for the field's response in a reduced basis, spin-polarised): 2.2 h on 16 vCPUs (AMD EPYC).", "Together these used 124 vCPU-hours."]}}